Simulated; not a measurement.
{"material": "amorphous SiO₂/largely crystalline HfO₂ with an oxide layer of 75% Po and 25% La", "family": "dipole layers between amorphous silica and largely crystalline hafnia", "design": {"dopant": "La", "codopant": "Po", "share": 75}, "added_cations_1e14_per_cm2": {"La": 1.81, "Po": 5.44}, "method": "Learned potentials made this structure. NEP89 quenched the two films, and PET-MAD relaxed them, and then, with every mass set to 25 u, melted the middle of the stack at 5000 K, held it at 3200 K for 4.5 ps, cooled it to 1400 K in 9 ps and then to 100 K, and relaxed it. r²SCAN at 500 eV (PAW, Γ point, dipole correction) then relaxed it for up to 12 steps, towards 0.12 eV/Å. Atoms tagged 0 stayed where the potentials put them, and those tagged 2 moved as one body. The undoped stacks' and crystalline oxides' values were calculated beforehand in the DFT code, with the same PAW files. A threshold shift is the vacuum step of a blank, which is the same stack with a layer of HfO₂, less this stack's.", "check_against_measurements": "This method missed its check: for six elements, differences between mean shifts were 0.32 V off, where 0.25 was allowed and predicting no change gives 0.44. That supports a large change's direction, and not its size. The other quantities are unchecked. No measured shift was compared for Po.", "limits": "There is no silicon channel, gate metal or fixed charge, and the layer was put at the interface by hand. The potentials have no explicit long-range electrostatics. PET-MAD's energies favour large dipoles more than r²SCAN's do, so it probably exaggerates differences between layers. The slab's free faces can set its gap. The melt's height is fixed by an assumed volume for each oxide, which the added thickness mostly repeats.", "note": "This is one small glass. Its step scatters from glass to glass by 0.6 to 1.2 V, depending on the layer, so only the mean of many is a prediction. A state's shares are as the DFT code divides it among the atoms, and another division would give other shares.", "zero_of_the_shifts": "The blank only adds HfO₂ to HfO₂, which should shift nothing, yet its vacuum step lies 0.26 ± 0.05 V from that of the stack with no layer, for an unknown cause. So the zero of these shifts is unsure by about that much, and those from the blank were mostly more negative than the measured ones.", "threshold_shift_of_all_cells_V": {"mean": -0.697, "standard_error": 0.066, "cells": 127, "mean_from_the_stack_with_no_layer": -0.438}, "r2SCAN": {"vacuum_step_hafnia_less_silica_eV": 0.393, "slab_gap_eV": 2.341, "highest_filled_state_shares": {"O": 0.95, "Si": 0.0, "Hf": 0.05, "Po": 0.0, "La": 0.0}, "lowest_empty_state_shares": {"O": 0.48, "Si": 0.02, "Hf": 0.01, "Po": 0.48, "La": 0.01}, "threshold_shift_V": -2.068, "largest_force_left_eV_per_angstrom": 0.268, "dopants": {"La": {"effective_coordination_number": 7.24, "oxygen_bond_angstrom": 2.516, "share_of_its_oxygens_on_Si": 0.0, "share_of_its_oxygens_on_Hf": 0.8}, "Po": {"effective_coordination_number": 3.6, "oxygen_bond_angstrom": 2.079, "share_of_its_oxygens_on_Si": 0.28, "share_of_its_oxygens_on_Hf": 0.5}}, "Si_O_Si_bridges": 44, "oxygens_on_one_Si": 8, "O_O_bonds": 0}, "structure_from_the_learned_potentials": {"cell_angstrom": [10.5, 10.5, 30.0], "elements": "O O O Si O O O Si Si Si O O O O Si O O O O O O O O O O Si Si O O O Si Si O Si O O Si O O O Si Si Si O Si O O Si O O O O O O O O Si O Si O O Si Si O Si O Si Si O Si O O O Hf O O Hf O O Hf O O O Hf O O Hf Hf Hf O O Hf Hf O O O Hf Hf O O O O O O O Hf O Hf Hf Hf O O O O O O O Hf O O Hf O O Hf O Hf O O O Hf Hf O Hf O O O O O O O O Hf Hf O O Po O Po La O Po O O La O Po O O Po O O Po O O O O O", "tags": "10011101101011011000001010011010111000100000101001110010001011000011011122122111111212222111221121222212211112121222111122112111111121211222212111111111111111111111111", "positions_angstrom": [[8.803, 10.134, 11.973], [8.244, 7.063, 5.301], [1.873, 1.411, 7.12], [2.261, 4.652, 10.826], [1.861, 5.032, 12.358], [2.457, 6.108, 10.192], [1.326, 9.439, 7.389], [7.292, 6.213, 10.999], [10.316, 2.908, 9.673], [7.905, 9.722, 8.596], [8.565, 2.477, 15.484], [9.821, 8.393, 6.579], [8.24, 7.531, 11.337], [2.228, 0.903, 14.711], [4.308, 3.884, 6.509], [3.683, 9.112, 14.246], [6.025, 3.161, 10.115], [9.495, 9.501, 8.926], [7.973, 9.884, 5.385], [5.726, 4.216, 5.786], [7.394, 2.097, 5.653], [3.8, 10.243, 7.614], [4.436, 1.026, 13.334], [7.485, 3.846, 7.702], [7.405, 5.944, 9.408], [7.238, 3.66, 6.09], [0.405, 1.994, 6.869], [1.195, 3.649, 10.132], [7.59, 4.765, 11.708], [1.698, 5.361, 7.856], [5.268, 7.811, 12.488], [2.68, 9.256, 8.237], [3.669, 3.883, 10.716], [2.538, 8.926, 11.456], [10.149, 1.686, 10.706], [7.784, 0.582, 7.715], [1.443, 4.853, 6.325], [3.001, 4.612, 5.815], [0.949, 10.127, 20.746], [8.394, 4.509, 5.311], [8.338, 4.94, 8.56], [3.43, 1.327, 7.51], [1.965, 6.646, 8.795], [0.536, 7.417, 8.852], [7.676, 9.086, 11.44], [4.382, 4.26, 8.113], [9.248, 4.121, 9.625], [0.031, 8.687, 7.982], [7.431, 8.528, 7.558], [2.333, 9.393, 9.881], [4.056, 8.417, 11.609], [6.451, 8.985, 12.502], [0.649, 3.451, 6.233], [0.347, 5.81, 5.522], [7.131, 9.645, 10.001], [4.195, 2.248, 6.422], [9.213, 5.822, 5.837], [9.158, 5.789, 7.464], [6.819, 3.304, 11.561], [9.852, 1.128, 5.989], [1.586, 7.762, 12.168], [3.246, 0.004, 13.716], [8.248, 0.815, 6.162], [3.086, 7.684, 8.176], [8.273, 8.459, 6.142], [10.147, 2.132, 8.265], [1.44, 6.466, 13.203], [4.526, 3.294, 9.458], [3.798, 1.894, 8.982], [9.266, 1.215, 11.974], [0.806, 10.326, 17.832], [5.815, 6.628, 11.476], [9.165, 1.045, 22.423], [5.241, 9.882, 23.124], [7.958, 2.225, 19.932], [3.967, 2.739, 24.322], [5.44, 6.202, 22.811], [5.682, 4.336, 18.302], [9.538, 7.936, 21.954], [3.072, 6.74, 19.552], [2.704, 8.657, 19.418], [5.471, 0.275, 15.887], [5.065, 9.85, 20.964], [2.861, 7.765, 24.068], [8.554, 0.466, 17.525], [1.073, 4.415, 22.629], [5.334, 2.669, 22.781], [7.794, 1.002, 23.96], [0.403, 6.411, 22.611], [7.911, 9.508, 15.421], [2.778, 4.408, 19.2], [8.496, 4.183, 20.136], [2.62, 4.418, 23.931], [3.422, 9.72, 24.517], [8.873, 3.74, 22.128], [7.217, 6.989, 21.725], [0.002, 2.613, 22.888], [3.04, 10.242, 20.554], [6.04, 8.15, 23.613], [6.889, 5.99, 24.309], [3.827, 4.322, 22.286], [6.355, 4.388, 22.404], [5.257, 2.316, 20.558], [8.755, 9.523, 23.922], [1.166, 8.36, 23.159], [1.088, 4.343, 20.407], [3.043, 1.023, 19.098], [6.658, 0.634, 20.265], [4.362, 3.071, 18.91], [8.016, 7.624, 23.483], [4.416, 5.622, 16.153], [9.163, 2.672, 24.441], [2.322, 6.561, 14.544], [1.49, 2.748, 24.494], [1.591, 6.174, 24.372], [1.145, 0.756, 22.953], [7.31, 8.137, 18.447], [8.535, 7.67, 20.041], [1.878, 6.24, 21.03], [9.937, 5.592, 20.849], [10.252, 9.852, 22.36], [3.894, 7.792, 22.41], [5.936, 0.348, 18.493], [1.018, 8.351, 17.654], [6.178, 0.059, 24.699], [6.13, 6.331, 18.076], [8.299, 9.807, 20.44], [0.81, 2.053, 16.867], [5.054, 7.138, 13.924], [6.72, 9.635, 17.152], [2.501, 0.768, 17.109], [7.769, 5.807, 19.206], [7.927, 4.316, 23.807], [2.349, 6.714, 17.626], [6.458, 0.941, 22.395], [10.217, 7.825, 19.014], [10.197, 1.468, 13.263], [6.688, 2.755, 24.29], [9.319, 6.048, 23.819], [3.844, 0.943, 22.446], [4.046, 6.03, 24.33], [3.782, 7.696, 15.655], [2.72, 1.138, 24.092], [10.136, 3.717, 19.119], [10.467, 8.236, 15.957], [9.751, 0.904, 15.952], [5.811, 3.117, 15.448], [9.053, 8.029, 14.544], [1.983, 4.436, 16.578], [3.178, 3.645, 14.468], [9.225, 4.56, 14.843], [5.004, 6.641, 19.611], [3.474, 2.558, 17.151], [10.052, 1.116, 19.42], [7.913, 2.115, 11.806], [4.957, 4.666, 14.383], [5.433, 7.962, 16.821], [8.034, 6.433, 15.245], [6.217, 1.397, 14.4], [0.678, 3.62, 14.583], [2.353, 10.301, 12.338], [1.73, 2.52, 13.337], [5.817, 3.133, 12.789], [0.872, 2.476, 21.002], [10.192, 5.021, 16.455], [2.788, 9.251, 16.659], [10.369, 6.219, 13.588]]}, "structure_after_r2SCAN": {"cell_angstrom": [10.5, 10.5, 30.0], "elements": "O O O Si O O O Si Si Si O O O O Si O O O O O O O O O O Si Si O O O Si Si O Si O O Si O O O Si Si Si O Si O O Si O O O O O O O O Si O Si O O Si Si O Si O Si Si O Si O O O Hf O O Hf O O Hf O O O Hf O O Hf Hf Hf O O Hf Hf O O O Hf Hf O O O O O O O Hf O Hf Hf Hf O O O O O O O Hf O O Hf O O Hf O Hf O O O Hf Hf O Hf O O O O O O O O Hf Hf O O Po O Po La O Po O O La O Po O O Po O O Po O O O O O", "tags": "10011101101011011000001010011010111000100000101001110010001011000011011122122111111212222111221121222212211112121222111122112111111121211222212111111111111111111111111", "positions_angstrom": [[8.574, 10.19, 11.995], [8.244, 7.063, 5.301], [1.873, 1.411, 7.12], [2.153, 4.647, 10.845], [1.652, 5.08, 12.326], [2.412, 6.086, 10.19], [1.326, 9.439, 7.389], [7.191, 6.26, 10.948], [10.24, 2.887, 9.688], [7.905, 9.722, 8.596], [8.14, 2.488, 15.373], [9.821, 8.393, 6.579], [8.103, 7.592, 11.302], [1.898, 0.942, 14.677], [4.308, 3.884, 6.509], [3.501, 9.262, 14.262], [5.946, 3.227, 10.14], [9.495, 9.501, 8.926], [7.973, 9.884, 5.385], [5.726, 4.216, 5.786], [7.394, 2.097, 5.653], [3.8, 10.243, 7.614], [4.113, 1.247, 13.334], [7.485, 3.846, 7.702], [7.38, 5.961, 9.368], [7.238, 3.66, 6.09], [0.405, 1.994, 6.869], [1.128, 3.586, 10.167], [7.525, 4.841, 11.681], [1.698, 5.361, 7.856], [5.086, 7.8, 12.421], [2.68, 9.256, 8.237], [3.566, 3.885, 10.72], [2.361, 8.96, 11.438], [9.907, 1.716, 10.73], [7.784, 0.582, 7.715], [1.443, 4.853, 6.325], [3.001, 4.612, 5.815], [0.296, 10.182, 20.72], [8.394, 4.509, 5.311], [8.338, 4.94, 8.56], [3.43, 1.327, 7.51], [1.965, 6.646, 8.795], [0.536, 7.417, 8.852], [7.499, 9.121, 11.418], [4.382, 4.26, 8.113], [9.227, 4.14, 9.632], [0.031, 8.687, 7.982], [7.431, 8.528, 7.558], [2.251, 9.428, 9.85], [3.865, 8.418, 11.578], [6.251, 8.992, 12.441], [0.649, 3.451, 6.233], [0.347, 5.81, 5.522], [7.05, 9.676, 9.95], [4.195, 2.248, 6.422], [9.213, 5.822, 5.837], [9.158, 5.789, 7.464], [6.659, 3.43, 11.618], [9.852, 1.128, 5.989], [1.363, 7.804, 12.074], [3.002, 0.131, 13.698], [8.248, 0.815, 6.162], [3.086, 7.684, 8.176], [8.273, 8.459, 6.142], [10.147, 2.132, 8.265], [1.124, 6.522, 13.126], [4.458, 3.317, 9.478], [3.798, 1.894, 8.982], [9.023, 1.268, 12.011], [0.202, 10.431, 17.714], [5.69, 6.658, 11.383], [8.509, 1.088, 22.41], [4.586, 9.924, 23.111], [7.296, 2.255, 19.924], [3.312, 2.782, 24.309], [4.785, 6.245, 22.798], [5.043, 4.422, 18.392], [8.891, 7.982, 21.937], [2.448, 6.787, 19.57], [2.025, 8.706, 19.394], [5.127, 0.53, 15.892], [4.402, 9.893, 20.936], [2.205, 7.807, 24.055], [8.003, 0.581, 17.477], [0.417, 4.458, 22.616], [4.679, 2.711, 22.768], [7.139, 1.045, 23.947], [-0.252, 6.454, 22.598], [7.489, 9.519, 15.393], [2.115, 4.492, 19.178], [7.807, 4.216, 20.132], [1.965, 4.46, 23.918], [2.766, 9.762, 24.504], [8.23, 3.78, 22.099], [6.572, 7.023, 21.695], [-0.653, 2.656, 22.875], [2.393, 10.295, 20.573], [5.384, 8.193, 23.6], [6.234, 6.032, 24.296], [3.171, 4.365, 22.273], [5.7, 4.43, 22.392], [4.621, 2.342, 20.558], [8.099, 9.566, 23.909], [0.511, 8.402, 23.146], [0.404, 4.404, 20.398], [2.416, 1.059, 19.097], [6.018, 0.652, 20.279], [3.731, 3.163, 18.978], [7.36, 7.666, 23.47], [4.029, 5.786, 16.174], [8.508, 2.714, 24.428], [2.041, 6.621, 14.454], [0.834, 2.79, 24.481], [0.936, 6.216, 24.36], [0.489, 0.799, 22.94], [6.77, 8.184, 18.408], [7.935, 7.664, 20.047], [1.204, 6.296, 21.007], [9.251, 5.666, 20.805], [9.596, 9.895, 22.347], [3.239, 7.835, 22.397], [5.364, 0.34, 18.482], [0.476, 8.426, 17.708], [5.523, 0.102, 24.686], [5.532, 6.42, 18.052], [7.695, 9.864, 20.419], [0.353, 2.14, 16.696], [4.797, 7.146, 13.845], [6.258, 9.727, 17.154], [1.98, 0.855, 17.103], [7.15, 5.858, 19.161], [7.271, 4.358, 23.794], [1.79, 6.778, 17.609], [5.802, 0.983, 22.382], [9.614, 7.886, 18.961], [9.938, 1.484, 13.305], [6.033, 2.797, 24.277], [8.664, 6.091, 23.806], [3.189, 0.985, 22.433], [3.39, 6.073, 24.318], [3.317, 7.862, 15.656], [2.064, 1.181, 24.079], [9.455, 3.74, 19.124], [10.022, 8.259, 15.925], [9.302, 0.889, 15.965], [5.505, 3.426, 15.445], [8.621, 8.054, 14.536], [1.46, 4.507, 16.607], [2.762, 3.623, 14.587], [8.788, 4.572, 14.796], [4.379, 6.788, 19.547], [2.958, 2.638, 17.178], [9.394, 1.17, 19.47], [7.681, 2.184, 11.907], [4.429, 4.838, 14.409], [4.951, 8.117, 16.753], [7.597, 6.441, 15.141], [5.877, 1.649, 14.46], [0.251, 3.786, 14.448], [2.156, 10.334, 12.304], [1.383, 2.58, 13.402], [5.63, 3.436, 12.819], [0.251, 2.531, 20.985], [9.66, 5.046, 16.439], [2.282, 9.342, 16.625], [10.063, 6.325, 13.489]]}, "run_times": ["melt and quench of 2 cells with the learned potential PET-MAD, 64 runs (167 atoms): 2,121 to 5,614 s each on 4 vCPUs (AMD EPYC, Intel Xeon).", "r²SCAN relaxation, 128 runs (167 atoms): 525 to 2,650 s each on 16 vCPUs (AMD EPYC, Intel Xeon).", "HSE06 single point, 4 runs (167 atoms): 605 to 1,013 s each on 16 vCPUs (AMD EPYC)."]}